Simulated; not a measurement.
{"material": "amorphous SiO₂/largely crystalline HfO₂ with an oxide layer of 50% Nd and 50% W", "family": "dipole layers between amorphous silica and largely crystalline hafnia", "design": {"dopant": "W", "codopant": "Nd", "share": 50}, "added_cations_1e14_per_cm2": {"Nd": 3.63, "W": 3.63}, "method": "Learned potentials made this structure. NEP89 quenched the two films, and PET-MAD relaxed them, and then, with every mass set to 25 u, melted the middle of the stack at 5000 K, held it at 3200 K for 4.5 ps, cooled it to 1400 K in 9 ps and then to 100 K, and relaxed it. r²SCAN in our DFT code at 500 eV (PAW, Γ point, dipole correction) then relaxed it for up to 12 steps, towards 0.12 eV/Å. Atoms tagged 0 stayed where the potentials put them, and those tagged 2 moved as one body. The undoped stacks' and crystalline oxides' values were calculated beforehand in our DFT code, with the same PAW files. A threshold shift is the vacuum step of a blank, which is the same stack with a layer of HfO₂, less this stack's. The learned potential is poor for open 4f shells, so it melted La in place of Nd, and only the DFT relaxation tells the two apart. There Nd is trivalent, with its 4f electrons held in the core, so their levels are left out of the gap.", "check_against_measurements": "This method missed its check: for six elements, differences between mean shifts were 0.32 V off, where 0.25 was allowed and predicting no change gives 0.44. That supports a large change's direction, and not its size. The other quantities are unchecked. No measured shift was compared for Nd. No measured shift was compared for W.", "limits": "There is no silicon channel, gate metal or fixed charge, and the layer was put at the interface by hand. The potentials have no explicit long-range electrostatics. PET-MAD's energies favour large dipoles more than r²SCAN's do, so it probably exaggerates differences between layers. The slab's free faces can set its gap. The melt's height is fixed by an assumed volume for each oxide, which the added thickness mostly repeats.", "note": "This is one small glass. Its step scatters from glass to glass by 0.6 to 1.2 V, depending on the layer, so only the mean of many is a prediction. A state's shares are as our DFT code divides it among the atoms, and another division would give other shares.", "caution": "Some of these results are doubtful; see the notes after them.", "zero_of_the_shifts": "The blank only adds HfO₂ to HfO₂, which should shift nothing, yet its vacuum step lies 0.26 ± 0.05 V from that of the stack with no layer, for an unknown cause. So the zero of these shifts is unsure by about that much, and those from the blank were mostly more negative than the measured ones.", "threshold_shift_of_all_cells_V": {"mean": -0.322, "standard_error": 0.081, "cells": 128, "mean_from_the_stack_with_no_layer": -0.058}, "r2SCAN": {"vacuum_step_hafnia_less_silica_eV": -1.484, "slab_gap_eV": 3.605, "highest_filled_state_shares": {"O": 0.95, "Si": 0.0, "Hf": 0.05, "W": 0.0, "Nd": 0.0}, "lowest_empty_state_shares": {"O": 0.4, "Si": 0.0, "Hf": 0.07, "W": 0.52, "Nd": 0.01}, "threshold_shift_V": 0.519, "largest_force_left_eV_per_angstrom": 0.153, "dopants": {"Nd": {"effective_coordination_number": 6.61, "oxygen_bond_angstrom": 2.455, "share_of_its_oxygens_on_Si": 0.38, "share_of_its_oxygens_on_Hf": 0.38}, "W": {"effective_coordination_number": 4.74, "oxygen_bond_angstrom": 1.86, "share_of_its_oxygens_on_Si": 0.05, "share_of_its_oxygens_on_Hf": 0.6}}, "Si_O_Si_bridges": 43, "oxygens_on_one_Si": 10, "O_O_bonds": 0}, "HSE06_on_that_structure": {"vacuum_step_hafnia_less_silica_eV": -1.616, "slab_gap_eV": 4.7}, "structure_from_the_learned_potentials": {"cell_angstrom": [10.5, 10.5, 30.0], "elements": "O Si Si Si O O O Si O O O O O O O Si O O Si Si O O Si O O Si O O Si O Si O Si O Si O O O Si O O O O O Si Si O O O Si O O O O Si O O Si O O O O O Si O Si O Si Si Si O O O O Hf O O O Hf Hf O Hf O Hf Hf O O Hf O O O O Hf O O O O Hf Hf O O O Hf O O Hf O O O O Hf O Hf Hf O O Hf Hf Hf O O O O O O O O O Hf O O Hf Hf Hf Hf O O O O Hf O O O O W O O O O Nd Nd O O W W O O O O O O O W Nd Nd O O O O O", "tags": "00010101100101010011101101110001011110000001000010010101011110101100010112121211111222221212111212222222112122211212121121221211112122121122211111111111111111111111111111", "positions_angstrom": [[7.743, 0.365, 5.534], [9.655, 6.299, 8.153], [7.18, 1.645, 6.409], [7.357, 4.912, 12.299], [1.966, 5.513, 5.736], [2.779, 3.863, 9.757], [10.245, 7.582, 7.368], [2.159, 9.136, 10.269], [3.55, 9.626, 17.794], [6.762, 8.245, 5.34], [7.498, 1.3, 7.987], [1.432, 10.478, 10.853], [8.402, 5.485, 7.502], [5.135, 10.072, 12.824], [0.429, 5.288, 8.074], [8.86, 7.627, 12.794], [3.124, 0.401, 6.761], [3.268, 7.054, 7.498], [5.634, 5.412, 17.647], [2.368, 4.44, 11.239], [5.961, 4.967, 11.452], [9.973, 4.476, 5.783], [4.918, 6.172, 11.161], [5.337, 7.451, 12.045], [5.882, 6.712, 7.327], [0.298, 6.667, 10.815], [8.458, 9.055, 12.121], [7.068, 9.982, 10.089], [1.796, 0.036, 7.63], [5.55, 1.588, 6.21], [4.544, 6.226, 8.085], [1.394, 7.726, 10.329], [3.195, 3.532, 8.177], [9.544, 6.622, 9.744], [9.165, 2.477, 11.917], [2.406, 3.54, 12.582], [8.362, 3.858, 11.585], [1.057, 1.199, 8.525], [6.973, 10.341, 8.536], [4.412, 6.795, 5.2], [4.245, 4.676, 7.703], [9.366, 8.758, 5.348], [4.045, 2.17, 8.286], [0.958, 5.215, 11.038], [7.913, 9.271, 5.929], [8.308, 4.665, 6.105], [7.144, 5.593, 5.301], [2.264, 9.379, 8.676], [9.671, 2.568, 13.433], [2.872, 6.86, 5.921], [5.365, 10.351, 8.178], [4.771, 6.531, 9.625], [7.734, 9.245, 7.578], [3.512, 8.982, 11.11], [6.051, 6.814, 5.715], [9.569, 10.402, 9.962], [7.751, 3.126, 6.079], [8.345, 10.248, 11.045], [8.124, 7.968, 17.641], [3.54, 8.212, 13.783], [5.925, 9.317, 19.236], [1.903, 3.441, 7.165], [10.322, 7.226, 12.248], [0.908, 4.65, 6.642], [3.511, 5.573, 11.719], [4.329, 8.67, 12.478], [0.64, 10.018, 6.659], [0.274, 8.526, 6.168], [4.538, 0.976, 7.328], [0.379, 0.888, 10.008], [1.712, 7.989, 5.53], [8.187, 1.18, 11.773], [0.939, 7.698, 21.171], [2.199, 5.839, 22.978], [10.152, 2.442, 20.662], [10.172, 2.344, 22.772], [4.202, 5.088, 18.448], [2.2, 9.34, 22.981], [4.381, 2.078, 20.705], [4.805, 5.888, 20.653], [6.768, 4.214, 17.511], [10.266, 9.266, 20.571], [5.309, 6.192, 16.308], [3.666, 9.338, 24.379], [6.33, 0.595, 23.277], [7.445, 2.346, 22.979], [4.917, 5.844, 22.794], [6.33, 7.593, 23.277], [9.159, 4.453, 19.998], [4.96, 0.592, 24.751], [2.71, 5.774, 15.232], [7.776, 4.095, 24.795], [9.487, 7.904, 16.249], [8.467, 0.886, 17.913], [0.975, 3.963, 21.061], [7.442, 9.345, 22.982], [9.47, 10.063, 16.153], [3.665, 2.338, 24.379], [8.922, 2.343, 24.359], [10.215, 7.594, 24.726], [7.774, 0.596, 24.794], [10.171, 5.842, 22.772], [3.664, 5.838, 24.376], [4.917, 9.344, 22.796], [9.187, 7.323, 20.194], [3.841, 0.88, 17.188], [2.517, 7.588, 24.795], [6.285, 4.347, 21.134], [2.518, 4.088, 24.794], [4.961, 7.59, 24.752], [1.086, 0.588, 23.26], [8.33, 9.712, 20.179], [2.494, 4.121, 19.016], [1.086, 4.088, 23.257], [3.416, 0.366, 20.708], [2.517, 0.588, 24.8], [7.313, 3.834, 19.557], [8.922, 5.842, 24.359], [0.057, 5.891, 20.564], [5.853, 2.354, 19.367], [10.216, 4.09, 24.728], [0.47, 0.619, 21.11], [10.213, 0.593, 24.727], [4.961, 4.092, 24.753], [6.169, 7.53, 21.182], [4.918, 2.345, 22.796], [5.951, 0.582, 21.186], [8.238, 2.108, 20.22], [4.542, 9.244, 20.718], [3.64, 4.081, 20.734], [2.2, 2.337, 22.981], [7.429, 7.913, 19.488], [1.085, 7.589, 23.257], [8.921, 9.343, 24.359], [6.994, 0.613, 19.378], [7.444, 5.844, 22.98], [1.624, 4.129, 17.043], [6.917, 9.333, 15.531], [7.776, 7.593, 24.794], [6.33, 4.094, 23.278], [10.171, 9.343, 22.772], [3.29, 2.24, 18.707], [0.353, 2.105, 18.767], [0.172, 9.884, 18.604], [7.541, 0.27, 16.247], [8.916, 7.679, 14.397], [4.366, 10.425, 15.401], [3.675, 2.351, 15.241], [6.944, 4.507, 13.818], [3.648, 8.043, 16.02], [4.398, 4.369, 14.023], [6.047, 0.694, 17.373], [9.684, 5.8, 16.509], [0.049, 0.853, 17.456], [1.067, 5.508, 16.022], [5.152, 2.332, 13.123], [2.669, 0.782, 13.237], [3.681, 7.476, 20.444], [7.913, 6.422, 12.291], [1.044, 7.449, 16.281], [7.401, 1.594, 15.107], [10.013, 2.183, 16.212], [4.305, 0.931, 13.827], [8.506, 3.835, 15.424], [1.25, 2.31, 14.418], [1.315, 5.73, 19.089], [1.67, 0.784, 16.635], [0.379, 4.617, 14.632], [10.41, 2.215, 10.84], [6.317, 6.11, 19.04]]}, "structure_after_r2SCAN": {"cell_angstrom": [10.5, 10.5, 30.0], "elements": "O Si Si Si O O O Si O O O O O O O Si O O Si Si O O Si O O Si O O Si O Si O Si O Si O O O Si O O O O O Si Si O O O Si O O O O Si O O Si O O O O O Si O Si O Si Si Si O O O O Hf O O O Hf Hf O Hf O Hf Hf O O Hf O O O O Hf O O O O Hf Hf O O O Hf O O Hf O O O O Hf O Hf Hf O O Hf Hf Hf O O O O O O O O O Hf O O Hf Hf Hf Hf O O O O Hf O O O O W O O O O Nd Nd O O W W O O O O O O O W Nd Nd O O O O O", "tags": "00010101100101010011101101110001011110000001000010010101011110101100010112121211111222221212111212222222112122211212121121221211112122121122211111111111111111111111111111", "positions_angstrom": [[7.743, 0.365, 5.534], [9.655, 6.299, 8.153], [7.18, 1.645, 6.409], [7.356, 4.845, 12.186], [1.966, 5.513, 5.736], [2.803, 3.87, 9.76], [10.245, 7.582, 7.368], [2.137, 9.084, 10.244], [3.636, 9.539, 17.717], [6.762, 8.245, 5.34], [7.498, 1.3, 7.987], [1.389, 10.403, 10.847], [8.402, 5.485, 7.502], [5.068, 10.07, 12.67], [0.429, 5.288, 8.074], [8.872, 7.555, 12.714], [3.124, 0.401, 6.761], [3.268, 7.054, 7.498], [5.658, 5.296, 17.197], [2.39, 4.479, 11.223], [5.914, 4.94, 11.427], [9.973, 4.476, 5.783], [4.927, 6.191, 11.137], [5.392, 7.455, 12.013], [5.882, 6.712, 7.327], [0.306, 6.633, 10.784], [8.454, 8.969, 12.047], [7.06, 10.031, 10.098], [1.796, 0.036, 7.63], [5.55, 1.588, 6.21], [4.544, 6.226, 8.085], [1.404, 7.658, 10.249], [3.195, 3.532, 8.177], [9.532, 6.604, 9.739], [9.211, 2.467, 11.859], [2.478, 3.626, 12.595], [8.289, 3.754, 11.439], [1.057, 1.199, 8.525], [6.973, 10.341, 8.536], [4.412, 6.795, 5.2], [4.245, 4.676, 7.703], [9.366, 8.758, 5.348], [4.045, 2.17, 8.286], [0.946, 5.175, 11.019], [7.913, 9.271, 5.929], [8.308, 4.665, 6.105], [7.144, 5.593, 5.301], [2.264, 9.379, 8.676], [9.789, 2.756, 13.317], [2.872, 6.86, 5.921], [5.365, 10.351, 8.178], [4.797, 6.551, 9.608], [7.734, 9.245, 7.578], [3.522, 8.905, 11.008], [6.051, 6.814, 5.715], [9.554, 10.375, 9.915], [7.751, 3.126, 6.079], [8.365, 10.215, 11.036], [7.984, 8.207, 17.148], [3.455, 8.134, 13.621], [5.988, 9.2, 18.798], [1.903, 3.441, 7.165], [10.361, 7.216, 12.21], [0.908, 4.65, 6.642], [3.505, 5.641, 11.687], [4.318, 8.638, 12.388], [0.64, 10.018, 6.659], [0.274, 8.526, 6.168], [4.538, 0.976, 7.328], [0.372, 0.845, 9.985], [1.712, 7.989, 5.53], [8.311, 1.104, 11.857], [0.971, 7.531, 20.64], [2.253, 5.709, 22.462], [10.184, 2.319, 20.168], [10.226, 2.213, 22.255], [4.277, 4.916, 18.05], [2.254, 9.209, 22.465], [4.485, 1.965, 20.249], [4.866, 5.757, 20.153], [6.81, 4.117, 17.018], [10.329, 9.146, 20.036], [5.286, 6.095, 15.882], [3.719, 9.208, 23.862], [6.384, 0.465, 22.76], [7.499, 2.216, 22.463], [4.971, 5.714, 22.278], [6.384, 7.463, 22.761], [9.22, 4.305, 19.501], [5.014, 0.462, 24.235], [2.737, 5.696, 15.263], [7.83, 3.965, 24.279], [9.607, 7.903, 16.095], [8.557, 0.739, 17.497], [1.081, 3.869, 20.44], [7.496, 9.214, 22.465], [9.54, 10.034, 15.636], [3.719, 2.207, 23.862], [8.976, 2.213, 23.843], [10.268, 7.463, 24.21], [7.828, 0.466, 24.278], [10.225, 5.712, 22.255], [3.718, 5.708, 23.86], [4.971, 9.213, 22.279], [9.302, 7.175, 19.451], [3.945, 0.727, 16.905], [2.571, 7.457, 24.278], [6.352, 4.191, 20.621], [2.571, 3.958, 24.278], [5.015, 7.459, 24.235], [1.14, 0.458, 22.743], [8.39, 9.552, 19.774], [2.527, 3.895, 18.641], [1.139, 3.958, 22.74], [3.462, 0.295, 20.363], [2.571, 0.458, 24.283], [7.361, 3.68, 19.051], [8.976, 5.712, 23.843], [0.114, 5.784, 19.948], [5.915, 2.201, 18.821], [10.27, 3.96, 24.211], [0.51, 0.478, 20.609], [10.267, 0.463, 24.211], [5.015, 3.962, 24.236], [6.22, 7.382, 20.681], [4.972, 2.215, 22.279], [6.016, 0.477, 20.685], [8.284, 1.985, 19.757], [4.513, 9.137, 20.151], [3.718, 3.961, 20.327], [2.254, 2.207, 22.464], [7.456, 7.807, 19.018], [1.139, 7.459, 22.74], [8.975, 9.212, 23.843], [7.085, 0.459, 18.893], [7.498, 5.713, 22.463], [1.74, 3.779, 16.698], [6.94, 9.502, 14.744], [7.829, 7.463, 24.277], [6.384, 3.964, 22.761], [10.224, 9.213, 22.255], [3.325, 2.1, 18.382], [0.456, 1.88, 18.375], [0.17, 9.625, 18.054], [7.617, 0.211, 15.745], [8.932, 7.555, 14.316], [4.224, 10.287, 15.15], [3.838, 2.326, 15.102], [6.968, 4.465, 13.714], [3.562, 7.952, 15.81], [4.503, 4.369, 13.898], [6.122, 0.483, 16.916], [9.711, 5.853, 16.5], [0.094, 0.719, 16.994], [1.131, 5.468, 16.136], [5.127, 2.339, 12.9], [2.612, 0.916, 13.083], [3.712, 7.318, 19.948], [7.969, 6.329, 12.174], [1.167, 7.444, 16.182], [7.533, 1.712, 14.855], [10.075, 2.136, 15.924], [4.263, 0.961, 13.627], [8.634, 3.886, 15.182], [1.383, 2.521, 14.387], [1.303, 5.597, 18.319], [1.744, 0.66, 16.232], [0.381, 4.697, 14.681], [10.427, 2.196, 10.772], [6.383, 6.012, 18.537]]}, "notes_on_the_results": {"known_limit": "Where our DFT code holds a lanthanide's 4f shell in the core, it uses pslibrary's PAW files with an added f projector. That projector was set by agreement with VASP, so a repeat in VASP isn't wholly independent. "}, "run_times": ["melt and quench of 2 cells with the learned potential PET-MAD, 64 runs (170 atoms): 2,180 to 5,684 s each on 4 vCPUs (AMD EPYC, Intel Xeon).", "r²SCAN relaxation in our DFT code, 128 runs (170 atoms): 143 to 1,262 s each on 16 vCPUs (AMD EPYC, Intel Xeon).", "HSE06 single point in our DFT code, 4 runs (170 atoms): 430 to 771 s each on 16 vCPUs (AMD EPYC, Intel Xeon)."]}